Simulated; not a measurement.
{"formula": "Ti4Ni15Pd", "space_group": "P4/mmm", "property": "magnetic ground state among collinear orders", "method": {"name": "r²SCAN", "program": "dft", "known_error": "On metals of V to Ni other than oxides and halides in our tests, it told rightly whether a magnet has a net moment or is an antiferromagnet in 82 of 96, made strong magnets' net moments 14% too large on average, and gave moments to 13 of 22 that have no magnetic order. Its competing phases and elements may have used any of our builds. Put on one zero, their energies agreed within 0.13 meV per atom in nine of ten, but about one magnetic run in fifty ended in another state."}, "notes": ["The moments are spins alone, and a site's is that within a sphere whose radius is about 0.4 of its atom's shortest bond.", "A label such as Ti1 counts that element's sites, in the structure's order.", "Moments that are too large can reverse the polarisation's sign, as they do in iron.", "In our tests r²SCAN made most magnetic metals' net moments too large, a few by over half. A weak moment can be several times too large, and even a large one may not be real."], "caution": "Some of these results are doubtful; see the notes after them.", "structure": {"cell": {"a": 3.574, "c": 17.93}, "sites": [["Ti", "2g", 0, 0, 0.1996], ["Ti", "2g", 0, 0, 0.4002], ["Ni", "1c", 0.5, 0.5, 0], ["Ni", "2e", 0, 0.5, 0.5], ["Ni", "2h", 0.5, 0.5, 0.2027], ["Ni", "2h", 0.5, 0.5, 0.4009], ["Ni", "4i", 0, 0.5, 0.1033], ["Ni", "4i", 0, 0.5, 0.3017], ["Pd", "1a", 0, 0, 0]], "relaxed_in": "r²SCAN", "starting_structure": "a calculated one from the Alexandria database"}, "values": {"magnetic_order": "ferromagnetic", "kind_of_order_is_decided_in_this_method": false, "net_moment_μB_per_formula_unit": 1.9, "magnetisation_T": 0.097, "site_moments_μB": {"Ti1": -0.09, "Ni1": 0.67, "Ni3": 0.05, "Ni5": 0.36, "Pd": 0.19}, "spin_polarisation_at_fermi_level_percent": -66, "list_of_orders": [{"order": "spins opposed in none of the Ni1–Ni5 pairs at 2.57 Å, none of the Ni1–Ni1 pairs at 3.57 Å and all of the Ni5–Ni5 pairs at 14.23 Å", "energy_meV_per_magnetic_atom": -0.3}, {"order": "parallel spins", "energy_meV_per_magnetic_atom": 0}, {"order": "spins opposed in half of the Ni1–Ni5 pairs at 2.57 Å, half of the Ni1–Ni1 pairs at 3.57 Å and none of the Ni5–Ni5 pairs at 14.23 Å (0.2 to 0.7 μB on Ni)", "energy_meV_per_magnetic_atom": 1.8}]}, "ground_state": {"method": "r²SCAN", "program": "dft", "energy_above_hull_meV_per_atom": 44}, "notes_on_the_results": {"notes": ["By their coarse meshes of k-points, the list's energies can be several meV off.", "The polarisation is averaged over about 0.1 eV, and is negative since it favours the minority spin.", "The magnetic order is undecided, since the lowest states are too close to rank with confidence. One of them has opposed spins and no net moment, and the values are for another.", "No state is clearly lower than this one, of those found from 16 collinear starts. The list's distances and energies, per magnetic atom, are from rougher runs with fewer k-points, on the structure relaxed from parallel spins. With the full k-points, and relaxed only where that promised a gain, the best other state lies 0.1 meV per magnetic atom lower. That is so slight that parallel spins are shown by convention. The list leaves out further states, from +4.0 up. The atoms that count as magnetic here are 1/3 of the Ni."]}}